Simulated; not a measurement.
{"step": "CH3C(N)NC(CH2)CHO* → CH3C(N)NC(CH2)CO* + H*", "face": "Cu(111)", "about": "Part of a network of reactions for the thermal atomic layer deposition of Cu on itself. The slab was cut from the crystal at rev-vdW-DF2's lattice (a = 3.608 Å), and is 6.2 Å thick, with its lowest 50% of atoms held. In rev-vdW-DF2's tests of this slab with Cl, CO and an adatom, a finer k-mesh than the energies' moved an energy of adsorption by up to 0.02 eV (1.4%), a wider cell (where the site was the same) by 0.03 eV (2.2%), and more held layers by 0.04 eV (3.0%), where the percentages are of those energies' mean size.", "method": "Plane-wave PAW DFT in our DFT code. rev-vdW-DF2 made the structures and vibrations, from starts that learned potentials proposed, and r²SCAN+rVV10, optB88-vdW and RPBE are single points on those structures. optB88-vdW is close kin to rev-vdW-DF2, so their agreement shows little, and RPBE has no dispersion, so it binds large fragments too weakly. A star marks what is adsorbed. Each fragment is alone in its cell on a clean face, where a film that grows is crowded and rough. Energies are electronic, with no zero-point energy unless they say so. The slab is Cu64, with its lowest 32 atoms held, in a cell of 0.90 nm² by 22.5 Å, with a dipole correction. Its k-mesh is 2×2 shifted for structures and 4×4 shifted for energies, which are extrapolated from a Gaussian smearing of 0.2 eV. Each energy had a search for lower electronic states. rev-vdW-DF2's also tested for a magnet, and the other methods have spin only where it found one. Wavenumbers are with the slab held still, so by the reduced mass the stretch of a bond to one of its atoms is too low, by up to about half where that atom is much the lighter. Reactants and products are each at their lowest found, and apart, from runs that aren't among those timed here. Atoms count as bonded within 1.22 times the sum of their covalent radii plus 0.1 Å, and hollows of different stacking aren't told apart.", "search": "The learned potential PET-MAD began 18 scans and 40 guesses with the bonds half made, and refined the lowest, which it also tried at 24 other places. Another learned potential climbed from 32 copies of the lowest tops. DFT tried 4 of the lowest paths, and a lower one may exist. Moves between sites and conformers are taken to be faster than the step. One calculator jumped between all these structures, which is the likely cause of any warning on its trajectory's energy.", "known_errors": ["Against 15 barriers of small molecules on Ru, Rh, Ir and NiAl, derived from measurements (three are those of functionals that match molecular beams, one of them RPBE), the mean absolute error was 0.41 eV (46% of the mean size) in rev-vdW-DF2, 0.50 (55%) in r²SCAN+rVV10, 0.35 (39%) in optB88-vdW and 0.16 (18%) in RPBE. On average rev-vdW-DF2 put the 7 from the gas 0.56 eV (77%) too low, the 5 splittings on the surface 0.29 eV (31%) too low and the 3 recombinations 0.28 eV (22%) too high. In rev-vdW-DF2, 29 differences between them of over 0.2 eV (0.87 on average) were 58% off, and 86% had the right sign. So rev-vdW-DF2 missed our pass mark (0.2 eV and 25%, with differences under 50% off and 85% right in sign). RPBE met it. Trends between faces are barely tested. No measured case had a halogen, a precursor or a large ligand, or was on Mo or a silicide.", "A random 162 steps were searched again on PET-MAD alone, about three times as hard and from another seed. In rev-vdW-DF2 its top was over 0.1 eV lower (about 14% of a typical barrier) in 24, and that much higher in 11. Only 10 of the lower ones were converged saddles that lead to the products, and those were at most 0.5 eV lower.", "As a test of the program alone, VASP made r²SCAN+rVV10 single points on the same structures for 1099 steps of smaller fragments without spin. Its barriers differed from our DFT code's by a mean 0.004 eV (0.6% of their mean size), and by at most 0.03."], "outcome": "The top is a saddle that was converged on DFT's forces, with a negative curvature along its mode. DFT relaxations from its two sides gave the structures before and after it. Those could stop at 0.05 eV/Å, so either may be a shelf and no true minimum.", "top_above_the_reactants_eV": {"rev-vdW-DF2": 1.02, "r²SCAN+rVV10": 1.04, "optB88-vdW": 1.1, "RPBE": 1.05, "range": "0.08 eV, 8% of their mean size (0.08 eV without RPBE)"}, "reaction_energy_eV": {"rev-vdW-DF2": 0.51, "r²SCAN+rVV10": 0.47, "optB88-vdW": 0.56, "RPBE": 0.49, "range": "0.09 eV, 18% of their mean size (0.09 eV without RPBE)", "signs": "agree"}, "rates": {"about": "By transition-state theory, at kT/h over the highest in free energy of the top and the two sides, with no tunnelling, diffusion or count of equivalent paths. Where two fragments meet, a constant is per site, and is to be multiplied by both coverages. The adsorbate's atoms vibrate harmonically on a rigid slab, with imaginary modes and those under 50 cm⁻¹ raised to that, which understates the entropy of what is loosely bound.", "°C": [200, 300, 400], "forward": {"rev-vdW-DF2_zero_point_change_to_the_top_eV": -0.18, "rev-vdW-DF2_prefactor_over_the_top_at_300_°C_per_s": "1.1e+13", "log10_rate_constant_per_s": {"rev-vdW-DF2": [4.0, 5.7, 6.8], "r²SCAN+rVV10": [3.8, 5.5, 6.7], "optB88-vdW": [3.1, 5.0, 6.2], "RPBE": [3.7, 5.4, 6.6], "range": [0.9, 0.7, 0.6], "range_without_RPBE": [0.9, 0.7, 0.6]}}, "backward": {"rev-vdW-DF2_zero_point_change_to_the_top_eV": -0.03, "rev-vdW-DF2_prefactor_over_the_top_at_300_°C_per_s": "8.0e+12", "log10_rate_constant_per_s": {"rev-vdW-DF2": [7.8, 8.8, 9.4], "r²SCAN+rVV10": [7.1, 8.2, 8.9], "optB88-vdW": [7.5, 8.5, 9.2], "RPBE": [7.3, 8.3, 9.0], "range": [0.7, 0.6, 0.5], "range_without_RPBE": [0.7, 0.6, 0.5]}}}, "in_rev-vdW-DF2": {"apart": {"CH3C(N)NC(CH2)CHO*": "C to 1 Cu (×2); O to 2 Cu; N to 3 Cu", "CH3C(N)NC(CH2)CO*": "C to 1 Cu; C to 2 Cu; O to 1 Cu; N to 3 Cu", "H*": "H to 3 Cu"}, "along_the_path": {"before": {"eV_against_the_top_on_the_structures_mesh": -0.87, "parting_C5–H6_Å": 1.12, "bonded": "C to 1 Cu; N to 1 Cu; N to 3 Cu"}, "top": {"eV_against_the_top_on_the_structures_mesh": 0.0, "parting_C5–H6_Å": 1.77, "bonded": "C to 1 Cu (×3); H to 2 Cu; N to 1 Cu; N to 3 Cu"}, "after": {"eV_against_the_top_on_the_structures_mesh": -0.04, "parting_C5–H6_Å": 2.16, "bonded": "C to 1 Cu (×3); H to 3 Cu; N to 1 Cu; N to 3 Cu"}}, "at_the_top": {"bonds_to_the_slab_Å": {"C1–Cu(s)": [2.24], "C4–Cu(s)": [2.29], "C5–Cu(s)": [2.07], "H6–Cu(s)": [1.66, 1.76], "N8–Cu(s)": [2.06], "N14–Cu(s)": [1.93, 1.98, 2.07]}, "own_bonds_Å": {"C1–C4": 1.4, "C4–C5": 1.51, "C5–O7": 1.2, "C4–N8": 1.37, "N8–C9": 1.39, "C9–C10": 1.51, "C9–N14": 1.32}, "bader_charge_e": -1.21, "bader_charges_e": {"C1": -0.13, "C4": 0.39, "C5": 0.86, "O7": -1.06, "N8": -1.1, "C9": 0.94, "C10": 0.02, "N14": -1.19}, "work_function_eV": {"clean": 5.02, "with_it": 4.54}, "d_band_centre_of_the_bonded_atoms_when_clean_eV": -2.44, "largest_move_of_a_slab_atom_Å": 0.25, "wavenumbers_cm-1": "380i 69 79 114 166 179 182 204 236 255 288 301 353 410 491 520 546 590 652 673 709 800 822 845 988 995 1015 1176 1184 1230 1333 1345 1390 1422 1433 1444 1709 2945 3008 3045 3056 3145", "structure_Å": "C1 0.00 0.00 2.33; H2 1.01 -0.28 2.65; H3 -0.79 -0.73 2.53; C4 -0.30 1.36 2.19; C5 0.90 2.27 2.09; H6 0.36 3.67 1.15; O7 1.73 2.47 2.93; N8 -1.50 1.94 1.91; C9 -2.70 1.27 2.14; C10 -2.90 0.45 3.40; H11 -2.07 0.56 4.10; H12 -3.83 0.79 3.87; H13 -3.03 -0.61 3.14; N14 -3.71 1.44 1.31; Cu(s) 0.05 0.42 0.13; Cu(s) 1.28 2.76 0.11; Cu(s) 0.00 4.98 0.03; Cu(s) -1.33 2.82 0.06; Cu(s) -2.59 0.44 -0.11; Cu(s) -3.86 2.84 -0.02; Cu(s) -5.11 0.52 0.24"}}, "run_times": ["a search for a fragment's poses with the learned potential PET-MAD (78 atoms): 732 s on 16 vCPUs (AMD EPYC).", "a search for a step's saddles with the learned potential PET-MAD (78 atoms): 1,938 s on 16 vCPUs (Intel Xeon).", "rev-vdW-DF2 search for a saddle and its ends in our DFT code, with the learned potential PET-MAD choosing the steps, 2 runs (78 atoms): 384 to 556 s each on 16 vCPUs (AMD EPYC).", "rev-vdW-DF2 relaxation of a slab in our DFT code (64 atoms): 33 s on 16 vCPUs (AMD EPYC).", "rev-vdW-DF2 single point on a slab in our DFT code, with a search for lower electronic states, 3 runs (64 to 78 atoms): 61 to 577 s each on 16 vCPUs (AMD EPYC, Intel Xeon).", "r²SCAN+rVV10 single point on a slab in our DFT code, with a search for lower electronic states, 2 runs (64 to 78 atoms): 156 to 256 s each on 16 vCPUs (AMD EPYC).", "optB88-vdW single point on a slab in our DFT code, with a search for lower electronic states, 2 runs (64 to 78 atoms): 51 to 123 s each on 16 vCPUs (AMD EPYC, Intel Xeon).", "RPBE single point on a slab in our DFT code, with a search for lower electronic states, 2 runs (64 to 78 atoms): 42 to 62 s each on 16 vCPUs (AMD EPYC).", "searches for saddles and their ends with a learned potential, and not DFT (78 atoms): 21 s on one shared H100.", "rev-vdW-DF2 force constants of an adsorbate by finite differences in our DFT code, 3 runs (78 atoms): 298 to 945 s each on 16 vCPUs (AMD EPYC, Intel Xeon)."]}